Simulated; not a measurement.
{"formula": "HfFe4Sn", "space_group": "F-43m", "property": "band gap", "method": {"name": "HSE06, without phonons or spin–orbit coupling", "program": "dft", "known_error": "In our tests HSE06 closed several narrow gaps, of up to 0.3 eV, and an optical one of 0.75 eV. A zero can also be false where the real crystal has a lower symmetry."}, "notes": ["The remaining notes are on the crystal's structure and ground state.", "r²SCAN puts the magnetic metals Cr, Fe and Co too low in energy beside many of their compounds, so one that has been made can seem unstable, most of all where that element is among its competing phases. r²SCAN puts grey tin, the reference for Sn, about 0.1 eV per atom too far below white tin, the metal (against the real difference in Mehl et al., arXiv:2010.07168). So a metal's formation energy can be about 0.1 eV too high for each Sn atom, as our fit to measured intermetallics also finds, with a wide scatter. That changes its energy above the hull only where elemental Sn is a competing phase.", "r²SCAN can give a metal moments that are too large, or that the real one lacks, and can choose the wrong order."], "values": {"band_gap_eV": 0.0}, "structure": {"cell": {"a": 7.066}, "sites": [["Hf", "4a", 0, 0, 0], ["Fe", "16e", 0.6266, 0.6266, 0.6266], ["Sn", "4c", 0.25, 0.25, 0.25]], "relaxed_in": "r²SCAN", "starting_structure": "a calculated one from the Open Quantum Materials Database"}, "ground_state": {"method": "r²SCAN", "program": "dft", "energy_above_hull_meV_per_atom": 14, "band_gap_eV": 0.0, "band_gap_with_spin_orbit_eV": 0.0, "magnetic_order": "ferrimagnetic"}, "notes_on_the_results": {"notes": ["Neither spin has a gap at the Fermi level in HSE06."]}, "run_times": {"this_property": ["HSE06 single point with band energies (6 atoms, 6×6×6 k-mesh, bands at 9 k-points, spin-polarised): 26 s on 16 vCPUs (AMD EPYC).", "HSE06 single point (6 atoms, 6×6×6 k-mesh, spin-polarised): 29 s on 16 vCPUs (AMD EPYC).", "Together these used 15 vCPU-minutes."]}}